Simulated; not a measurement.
{"formula": "Ba2NiP", "space_group": "R3m", "property": "one free layer's structure and bands, and the energy to peel it off the crystal", "method": {"name": "r²SCAN+rVV10", "program": "dft", "known_error": "Layers with moments or a Hubbard U are all but untested against measurement, and in our tests of r²SCAN+rVV10 on others its exfoliation energies lay within the wide scatter of measurements for three crystals and 35% under the one measurement for a fourth, and of gapless layers only graphene has been compared, whose work function it put 0.3 eV too low."}, "notes": ["The layer's values leave out spin–orbit coupling.", "r²SCAN can give a metal moments that the real one lacks, so the layer's may be false, and so may the bands that it has with them.", "The layer was relaxed with about 14 Å of vacuum between its images, keeping its symmetry, and wasn't tested for distortions or unstable vibrations. Its cell is converged to about 0.3% by its stress, with any steps made between relaxations in fixed cells.", "The space group and the ground state are the bulk crystal's, as are the sizes of the errors in the later notes, though their warnings about the method hold for the layer too."], "caution": "Some of these results are doubtful; see the notes after them.", "structure": {"free_layer": {"layer_group_in_its_standard_setting": "p-6m2", "cell": {"a": 4.15, "b": 4.15, "gamma": 120.0}, "columns": ["element", "x", "y", "height_Å"], "atoms": [["Ba", 0.0, 0.0, -2.06], ["Ba", 0.0, 0.0, 2.06], ["Ni", 0.3333, 0.6667, 0.0], ["P", 0.6667, 0.3333, 0.0]], "relaxed_in": "r²SCAN+rVV10"}, "bulk_crystal": {"cell": {"a": 4.13, "c": 25.988}, "sites": [["Ba", "3a", 0, 0, 0], ["Ba", "3a", 0, 0, 0.1623], ["Ni", "3a", 0, 0, 0.4144], ["P", "3a", 0, 0, 0.7479]], "relaxed_in": "r²SCAN+rVV10", "starting_structure": "a calculated one from the Alexandria database"}}, "values": {"exfoliation_energy_meV_per_Å2": 45.7, "exfoliation_energy_meV_per_atom": 169, "layer_band_gap_eV": 0.0, "layer_states_at_fermi_level_per_eV_per_atom": 0.6, "layer_work_function_eV": 2.97, "layer_magnetic_order": "ferromagnetic", "layer_net_moment_μB_per_formula_unit": 1.05, "layer_thickness_between_outermost_nuclei_Å": 4.12, "layer_strain_when_freed_percent": 0.5, "layer_spacing_in_the_crystal_Å": 8.66, "shortest_contact_between_layers_Å": 5.04}, "ground_state": {"method": "r²SCAN+rVV10", "program": "dft", "energy_above_hull_meV_per_atom": 86, "magnetic_order": "none"}, "notes_on_the_results": {"notes": ["Those differ slightly, which adds to the error of any difference between the runs, and can by itself fail a check.", "Unlike the crystal, the free layer has moments, from a start with parallel spins, which alone was tried.", "The shortest contact between the crystal's layers is Ba–Ba, which may be partly a chemical bond, unlike those in the van der Waals crystals of our tests."]}, "run_times": {"this_property": ["r²SCAN+rVV10 single point (4 atoms, 1,568 k-points): 43 s on 4 vCPUs (Intel Xeon).", "r²SCAN+rVV10 single point (4 atoms, 1,568 k-points): 32 s on 16 vCPUs (Intel Xeon).", "r²SCAN+rVV10 single point, 4 runs (4 atoms, 196 k-points, cell with vacuum): from 18 s to 2.5 min (spin-polarised) on 4 vCPUs (Intel Xeon), summing to 7.0 min.", "r²SCAN+rVV10 relaxation in a fixed cell, 3 runs (4 atoms, 196 k-points, spin-polarised, cell with vacuum): from 44 s (3 steps) to 69 s (4 steps) on 16 vCPUs (Intel Xeon), summing to 3.0 min.", "r²SCAN+rVV10 single point with band energies (4 atoms, 196 k-points, bands at 96 k-points, spin-polarised, cell with vacuum): 22 s on 16 vCPUs (AMD EPYC).", "Together these used 93 vCPU-minutes."]}}